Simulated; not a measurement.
{"formula": "Tl3RhPa2Se6", "space_group": "C2/m", "property": "magnetic ground state among collinear orders", "method": {"name": "r²SCAN+rVV10", "program": "dft", "known_error": "On compounds of Ce, Yb and the actinides in our tests, it told rightly whether a magnet has a net moment or is an antiferromagnet in 29 of 41, and gave moments to 30 of 43 that have no magnetic order. Its competing phases and elements may have used any of our builds. Put on one zero, their energies agreed within 0.13 meV per atom in nine of ten, but about one magnetic run in fifty ended in another state."}, "notes": ["The moments are spins alone, and a site's is that within a sphere whose radius is about 0.4 of its atom's shortest bond.", "The values with spin–orbit coupling rest on a further run, with no atom moved and the spins started along c. All the others leave it out.", "The polarisation is averaged over about 0.1 eV.", "Few compounds of Pa have been made, so a missing competing phase is likelier than usual.", "A partly filled 5f shell has several states in r²SCAN, and a calculation can end in one that is up to 0.1 eV per atom above the lowest, with another gap and another ranking of the magnetic orders.", "The moments on protactinium are the spins alone, without the orbital moment, which opposes the spin and is usually as large or larger. The real moments on protactinium, and their order, may be quite different, or they may vanish.", "r²SCAN+rVV10 can give a metal moments that are too large, or that the real one lacks, and can choose the wrong order."], "caution": "Some of these results are doubtful; see the notes after them.", "values": {"magnetic_order": "ferromagnetic", "kind_of_order_is_decided_in_this_method": false, "net_moment_μB_per_formula_unit": 1.73, "magnetisation_T": 0.066, "site_moments_μB": {"Rh": 0.1, "Pa": 0.65}, "spin_polarisation_at_fermi_level_percent": 49, "with_spin_orbit": {"sizes_of_spin_moments_μB": {"Pa": 0.5}, "net_spin_moment_μB_per_formula_unit": 1.18}, "without_it_on_the_same_k_points": {"sizes_of_spin_moments_μB": {"Pa": 0.63}, "net_spin_moment_μB_per_formula_unit": 1.45}, "list_of_orders": [{"order": "spins opposed in none of the Pa–Pa pairs at 3.95 Å, none at 4.69 Å, none at 4.92 Å and all at 8.10 Å", "energy_meV_per_magnetic_atom": -0.5}, {"order": "parallel spins", "energy_meV_per_magnetic_atom": 0}, {"order": "spins opposed in none of the Pa–Pa pairs at 3.95 Å, all at 4.69 Å, all at 4.92 Å and all at 8.10 Å", "energy_meV_per_magnetic_atom": 3.7}, {"order": "spins opposed in none of the Pa–Pa pairs at 3.95 Å, all at 4.69 Å, all at 4.92 Å and none at 8.10 Å", "energy_meV_per_magnetic_atom": 3.7}, {"order": "spins opposed in all of the Pa–Pa pairs at 3.95 Å, half at 4.69 Å, all at 4.92 Å and half at 8.10 Å (0.4 μB on Pa)", "energy_meV_per_magnetic_atom": 69}]}, "structure": {"cell": {"a": 17.645, "b": 3.955, "c": 8.876, "beta": 100.77}, "sites": [["Tl", "2a", 0, 0, 0], ["Tl", "4i", 0.3417, 0, 0.9121], ["Rh", "2c", 0, 0, 0.5], ["Pa", "4i", 0.3587, 0, 0.429], ["Se", "4i", 0.1731, 0, 0.8089], ["Se", "4i", 0.1866, 0, 0.3682], ["Se", "4i", 0.4946, 0, 0.6819]], "relaxed_in": "r²SCAN+rVV10", "starting_structure": "a calculated one from the Alexandria database"}, "ground_state": {"method": "r²SCAN+rVV10", "program": "dft", "energy_above_hull_meV_per_atom": 24}, "notes_on_the_results": {"notes": ["By their coarse meshes of k-points, the list's energies can be several meV off.", "The magnetic order is undecided, since the lowest states are too close to rank with confidence. One of them has opposed spins and no net moment, and the values are for another.", "This is the lowest state found from 17 collinear starts. The list's distances and energies, per Pa, are from rougher runs with fewer k-points, on the structure relaxed from parallel spins. With the two compared states relaxed and with the full k-points, the best other state lies 0.7 meV per Pa higher. The list leaves out further states, from +4.8 up.", "It isn't a half-metal: the minority spin has a gap of 0.54 eV, but the Fermi level lies 0.21 eV above it. r²SCAN puts the filled 5f levels of protactinium too high and the empty ones too low, which can close a gap, and then makes its magnetic order and spin polarisation unreliable.", "Spin–orbit coupling takes the ground state's density of states at the Fermi level from 0.38 to 0.47 per eV per atom."]}}